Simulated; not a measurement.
{"step": "MoBr4* + H* → MoBr3* + HBr*", "face": "tetragonal MoSi₂(110)", "about": "Part of a network of reactions for the thermal atomic layer deposition of MoSi2 on itself. The slab was cut from the crystal at rev-vdW-DF2's lattice (a = 3.215, c = 7.867 Å), and is 6.8 Å thick, with its lowest 50% of atoms held and Mo and Si outermost. In rev-vdW-DF2 its surface energy is 8% above that of the lowest face that was tried, (112), at chemical potentials midway between those of the film's equilibria with its two neighbouring solids. In rev-vdW-DF2's tests of this slab with Cl, CO and an adatom, a finer k-mesh than the energies' moved an energy of adsorption by up to 0.005 eV (0.2%), a wider cell (where the site was the same) by 0.007 eV (0.3%), and more held layers by 0.04 eV (2.1%), where the percentages are of those energies' mean size. The film is taken to be this form of the crystal, though it may grow in another, or be amorphous.", "method": "Plane-wave PAW DFT in our DFT code. rev-vdW-DF2 made the structures and vibrations, from starts that learned potentials proposed, and r²SCAN+rVV10, optB88-vdW and RPBE are single points on those structures. optB88-vdW is close kin to rev-vdW-DF2, so their agreement shows little, and RPBE has no dispersion, so it binds large fragments too weakly. A star marks what is adsorbed. Each fragment is alone in its cell on a clean face, where a film that grows is crowded and rough. Energies are electronic, with no zero-point energy unless they say so. The slab is Mo28Si56, with its lowest 42 atoms held, in a cell of 1.25 nm² by 25 Å, with a dipole correction. Its k-mesh is 2×2 shifted for structures and 3×3 for energies, which are extrapolated from a Gaussian smearing of 0.2 eV. Each energy had a search for lower electronic states. rev-vdW-DF2's also tested for a magnet, and the other methods have spin only where it found one. Wavenumbers are with the slab held still, so by the reduced mass the stretch of a bond to one of its atoms is too low, by up to about half where that atom is much the lighter. Reactants and products are each at their lowest found, and apart, from runs that aren't among those timed here. For a metal complex that any cycle doses, a whole silane, H2, O2, O3 and N2O, that is only among the forms in which it lands from the gas. Atoms count as bonded within 1.22 times the sum of their covalent radii plus 0.1 Å, and hollows of different stacking aren't told apart.", "search": "The learned potential PET-MAD began 36 scans and 80 guesses with the bonds half made, and refined the lowest. Another learned potential climbed from 32 copies of the lowest tops. DFT tried 1 of the lowest paths, and a lower one may exist. Moves between sites and conformers are taken to be faster than the step. One calculator jumped between all these structures, which is the likely cause of any warning on its trajectory's energy.", "known_errors": ["Against 15 barriers of small molecules on Ru, Rh, Ir and NiAl, derived from measurements (three are those of functionals that match molecular beams, one of them RPBE), the mean absolute error was 0.41 eV (46% of the mean size) in rev-vdW-DF2, 0.50 (55%) in r²SCAN+rVV10, 0.35 (39%) in optB88-vdW and 0.16 (18%) in RPBE. On average rev-vdW-DF2 put the 7 from the gas 0.56 eV (77%) too low, the 5 splittings on the surface 0.29 eV (31%) too low and the 3 recombinations 0.28 eV (22%) too high. In rev-vdW-DF2, 29 differences between them of over 0.2 eV (0.87 on average) were 58% off, and 86% had the right sign. So rev-vdW-DF2 missed our pass mark (0.2 eV and 25%, with differences under 50% off and 85% right in sign). RPBE met it. Trends between faces are barely tested. No measured case had a halogen, a precursor or a large ligand, or was on Mo or a silicide.", "In all 26 whole reactions that were checked against tabulated enthalpies (of metal halides, carbonyls and RuO₄), all four methods put the way from the gaseous precursor to the film too far uphill, by a mean 1.6 to 1.9 eV a molecule (47% to 57% of the mean size). Their spread doesn't show this error, and how it's shared among the steps is unknown.", "A random 162 steps were searched again on PET-MAD alone, about three times as hard and from another seed. In rev-vdW-DF2 its top was over 0.1 eV lower (about 14% of a typical barrier) in 24, and that much higher in 11. Only 10 of the lower ones were converged saddles that lead to the products, and those were at most 0.5 eV lower.", "As a test of the program alone, VASP made r²SCAN+rVV10 single points on the same structures for 1099 steps of smaller fragments without spin. Its barriers differed from our DFT code's by a mean 0.004 eV (0.6% of their mean size), and by at most 0.03."], "outcome": "The top is a saddle that was converged on DFT's forces, with a negative curvature along its mode. DFT relaxations from its two sides gave the structures before and after it. Those could stop at 0.05 eV/Å, so either may be a shelf and no true minimum. It's the highest point of a path of several stages, not all of which DFT followed. The saddle's mode hardly changes the reacting Mo–Br or Br–H distance, so it's mainly another motion, such as a turn, a slide or an approach to the slab.", "top_above_the_reactants_eV": {"rev-vdW-DF2": 2.0, "r²SCAN+rVV10": 1.99, "optB88-vdW": 2.01, "RPBE": 1.86, "range": "0.15 eV, 8% of their mean size (0.02 eV without RPBE)"}, "reaction_energy_eV": {"rev-vdW-DF2": 1.61, "r²SCAN+rVV10": 1.81, "optB88-vdW": 1.62, "RPBE": 1.39, "range": "0.42 eV, 26% of their mean size (0.20 eV without RPBE)", "signs": "agree"}, "rates": {"about": "By transition-state theory, at kT/h over the highest in free energy of the top and the two sides, with no tunnelling, diffusion or count of equivalent paths. Where two fragments meet, a constant is per site, and is to be multiplied by both coverages. The adsorbate's atoms vibrate harmonically on a rigid slab, with imaginary modes and those under 50 cm⁻¹ raised to that, which understates the entropy of what is loosely bound.", "°C": [200, 300, 400], "forward": {"rev-vdW-DF2_zero_point_change_to_the_top_eV": -0.02, "rev-vdW-DF2_prefactor_over_the_top_at_300_°C_per_s": "1.2e+13", "log10_rate_constant_per_s": {"rev-vdW-DF2": [-8.1, -4.3, -1.7], "r²SCAN+rVV10": [-7.9, -4.2, -1.6], "optB88-vdW": [-8.2, -4.5, -1.8], "RPBE": [-6.6, -3.2, -0.7], "range": [1.6, 1.3, 1.1], "range_without_RPBE": [0.3, 0.3, 0.2]}}, "backward": {"rev-vdW-DF2_zero_point_change_to_the_top_eV": -0.05, "rev-vdW-DF2_prefactor_over_the_top_at_300_°C_per_s": "1.3e+12", "log10_rate_constant_per_s": {"rev-vdW-DF2": [8.5, 9.1, 9.6], "r²SCAN+rVV10": [10.7, 11.0, 11.2], "optB88-vdW": [8.4, 9.1, 9.6], "RPBE": [7.5, 8.3, 8.9], "range": [3.2, 2.7, 2.3], "range_without_RPBE": [2.3, 1.9, 1.6]}}}, "in_rev-vdW-DF2": {"apart": {"MoBr4*": "Mo to 2 Mo and 2 Si; Br to 1 Mo (×2); Br to 1 Mo and 1 Si (×2)", "H*": "H to 1 Mo", "MoBr3*": "Mo to 3 Mo and 4 Si; Br to 1 Mo (×3)", "HBr*": "Br to 1 Mo"}, "along_the_path": {"before": {"eV_against_the_top_on_the_structures_mesh": -1.88, "parting_Mo1–Br4_Å": 2.7, "forming_Br4–H6_Å": 2.95, "bonded": "Mo to 2 Mo and 2 Si; Br to 1 Mo (×2); Br to 1 Mo and 1 Si (×2)"}, "top": {"eV_against_the_top_on_the_structures_mesh": 0.0, "parting_Mo1–Br4_Å": 2.69, "forming_Br4–H6_Å": 1.52, "bonded": "Mo to 2 Mo and 2 Si; Br to 1 Mo (×3)"}, "after": {"eV_against_the_top_on_the_structures_mesh": -0.1, "parting_Mo1–Br4_Å": 2.74, "forming_Br4–H6_Å": 1.48, "bonded": "Mo to 2 Mo and 2 Si; Br to 1 Mo (×3)"}}, "at_the_top": {"bonds_to_the_slab_Å": {"Mo1–Si(s)": [2.47, 2.56], "Mo1–Mo(s)": [3.13, 3.13], "Br2–Mo(s)": [2.67], "Br3–Mo(s)": [2.67], "Br5–Mo(s)": [2.85]}, "own_bonds_Å": {"Mo1–Br2": 2.56, "Mo1–Br3": 2.56, "Mo1–Br4": 2.69, "Mo1–Br5": 2.64, "Br4–H6": 1.52}, "bader_charge_e": -0.75, "bader_charges_e": {"Mo1": 0.76, "Br2": -0.49, "Br3": -0.49, "Br4": -0.15, "Br5": -0.47, "H6": 0.07}, "work_function_eV": {"clean": 4.45, "with_it": 4.49}, "d_band_centre_of_the_bonded_atoms_when_clean_eV": -0.11, "moment_of_the_cell_μB": 1.5, "largest_move_of_a_slab_atom_Å": 0.1, "wavenumbers_cm-1": "504i 28 46 51 63 86 91 94 107 121 125 127 165 197 221 246 264 1716", "structure_Å": "Mo1 0.00 0.00 2.12; Br2 -0.45 -2.46 2.65; Br3 0.50 2.45 2.65; Br4 2.50 -0.49 2.98; Br5 -2.56 0.50 2.54; H6 1.58 -0.32 4.18; Si(s) 1.44 -0.28 0.03; Si(s) -1.16 0.22 -0.05; Mo(s) -0.30 -2.28 -0.01; Mo(s) 0.56 2.22 -0.01; Mo(s) -3.68 0.71 -0.07"}}, "run_times": ["a search for a fragment's poses with the learned potential PET-MAD (89 atoms): 1,080 s on 16 vCPUs (AMD EPYC).", "a search for a step's saddles with the learned potential PET-MAD (90 atoms): 3,692 s on 16 vCPUs (AMD EPYC).", "rev-vdW-DF2 search for a saddle and its ends in our DFT code, with the learned potential PET-MAD choosing the steps, 2 runs (90 atoms): 438 to 1,042 s each on 16 vCPUs (AMD EPYC, Intel Xeon).", "rev-vdW-DF2 relaxation of a slab in our DFT code (84 atoms): 23 s on 16 vCPUs (AMD EPYC).", "rev-vdW-DF2 single point on a slab in our DFT code, with a search for lower electronic states, 3 runs (84 to 90 atoms): 23 to 313 s each on 16 vCPUs (AMD EPYC, Intel Xeon).", "r²SCAN+rVV10 single point on a slab in our DFT code, with a search for lower electronic states, 2 runs (84 to 90 atoms): 89 to 345 s each on 16 vCPUs (AMD EPYC, Intel Xeon).", "optB88-vdW single point on a slab in our DFT code, with a search for lower electronic states, 2 runs (84 to 90 atoms): 34 to 248 s each on 16 vCPUs (AMD EPYC).", "RPBE single point on a slab in our DFT code, with a search for lower electronic states, 2 runs (84 to 90 atoms): 37 to 214 s each on 16 vCPUs (AMD EPYC).", "searches for saddles and their ends with a learned potential, and not DFT (90 atoms): 38 s on one shared H100.", "rev-vdW-DF2 force constants of an adsorbate by finite differences in our DFT code (90 atoms): 2,164 s on 16 vCPUs (Intel Xeon)."]}